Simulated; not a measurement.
{"formula": "ThNi5", "space_group": "P6/mmm", "property": "orbital make-up of the electronic states", "method": {"name": "r²SCAN, with Löwdin's projections of the states", "program": "our DFT code", "known_error": "In our tests on 61 crystals, our DFT code and VASP agreed within 0.05 eV on a centre and 1 point on a share nine times in ten, but another choice of orbitals often changes a share by 10 to 60% of itself, and typically moves a centre by 0.1 eV, or by 0.3 for an early metal's d and 0.7 for a metal's p."}, "notes": ["Our DFT code projects the states on free atoms' orbitals, made orthogonal by Löwdin's method, and our own script averages over energy, so counts and shares are approximate.", "A shell's centre is the mean energy of the middle 80% of its filled states, over all its element's atoms, and its marks are the means around their 10% and 90% points. Its count includes its share of the bonds, so a formally empty shell has one too.", "Energies are from the Fermi level, and states are counted down to −12 eV, or −17 for Th 6d. A shell may have gaps between its marks, so its centre is a mean and needn't be a level. Weight in a distant band can pull a mark far out, and the centre too.", "Densities of states are of both spins, and are converged to about 5%, except beside narrow peaks and in dips. Those at the Fermi level are averaged over about 0.1 eV, so beside a steep edge they take in its tail.", "The rest of the states lies in shells that aren't named, such as most elements' outer s, or in no orbital, as between the atoms. Most metals' empty p shells aren't projected on, so their neighbours' counts and shares take in part of that weight.", "The d shell of Th is wide enough to take in part of the neighbours' states, so its weight in the filled states and at the Fermi level can be too high.", "The f shell of Th is empty in the free atom, so its count is mixed in from other states, and its weight in the filled states and at the Fermi level depends much on the projection.", "These states are calculated without spin–orbit coupling, which would split Th 5f and Th 6d."], "caution": "The crystal's structure or ground state is in some doubt; see the notes after the results.", "structure": {"cell": {"a": 4.905, "c": 3.951}, "sites": [["Th", "1a", 0, 0, 0], ["Ni", "2c", "1/3", "2/3", 0], ["Ni", "3g", 0.5, 0, 0.5]], "relaxed_in": "r²SCAN", "starting_structure": "a measured one from the Crystallography Open Database"}, "values": {"filled_shells": {"Th 6d": {"electrons_per_atom": 3.1, "centre_eV": -3.19, "lower_mark_eV": -5.4, "upper_mark_eV": -1.0}, "Th 5f": {"electrons_per_atom": 0.7, "centre_eV": -2.01, "lower_mark_eV": -3.8, "upper_mark_eV": -0.5}, "Ni 3d": {"electrons_per_atom": 8.8, "centre_eV": -2.03, "lower_mark_eV": -3.7, "upper_mark_eV": -0.7}}, "states_at_the_fermi_level_per_eV_per_atom": 0.78, "mean_states_per_eV_per_atom_in_ranges_from_the_fermi_level": {"−1.5 to 0 eV": 2.02, "−0.3 to 0 eV": 0.78, "0 to 0.3 eV": 0.81, "0 to 1.5 eV": 0.62}, "shares_at_the_fermi_level_percent": {"Ni 3d": 75, "Th 6d": 8, "Th 5f": 3, "the rest": 14}, "states_at_the_fermi_level_per_eV_per_atom_of_its_element": {"Th 6d": 0.39, "Th 5f": 0.13, "Ni 3d": 0.7}}, "ground_state": {"method": "r²SCAN", "program": "our DFT code", "energy_above_hull_meV_per_atom": 0, "magnetic_order": "ferromagnetic"}, "notes_on_the_results": {"notes": ["Within 1.5 eV of the Fermi level the density of states, per eV and atom and averaged over about 0.1 eV, is highest (3.33) at −1.10 eV. Within 1.5 eV of the Fermi level it is lowest (0.30) at +0.60 eV.", "The remaining notes are on the crystal's structure and ground state.", "DFT often gives a metal weak moments that the real one lacks, so this one's may not be real."]}, "run_times": {"this_property": ["Our DFT code, r²SCAN single point with density of states (6 atoms, 9×9×9 k-mesh, 4,352-point k-mesh for the density of states, spin-polarised): 20 s on 16 vCPUs (AMD EPYC)."]}}